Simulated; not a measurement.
{"formula": "VMnFe4Si2", "space_group": "R-3m", "property": "optical response and colour of a metal", "method": {"name": "r²SCAN", "program": "dft", "known_error": "In our tests on 21 metals, its reflectance near 633 nm missed the measured one by 4 percentage points in the median, but by 19 to 28 in copper, TiN and AuAl₂, and in an earlier test by 38 in VN."}, "notes": ["The spectrum is that of independent particles, without local fields or spin–orbit coupling. The free electrons' damping isn't calculated, but taken as 0.1 eV. The transitions between bands are smeared by 0.1 eV, and their lifetimes, which would smooth peaks and dips, are left out.", "A reflectance is a flat surface's at normal incidence, and the colour is that of its mirror reflection in daylight. They and ε are means over polarisations. The film is free-standing and has that mean ε, and the sunlight is AM1.5G. The sphere is far smaller than the wavelength, and a value for a range is a mean over photon energy.", "These are the figures of the magnetic order that is given, and can change much with that order. The plasma energy and colour can be far off if the moments are false.", "The lowest plasmon is taken as the first energy at which ε₁ rises through zero with an ε₂ under 2, or under 5 if that zero is sharp. The strongest peak of energy loss can lie far higher. Over 8 eV ε₁ often grazes zero, so the plasmon can be many eV wide, and another zero could have counted. Its energy hasn't been tested against measurement.", "The remaining notes are on the crystal's structure and ground state.", "r²SCAN puts the magnetic metals Cr, Fe and Co too low in energy beside many of their compounds, so one that has been made can seem unstable, most of all where that element is among its competing phases.", "r²SCAN can give a metal moments that are too large, or that the real one lacks, and can choose the wrong order."], "structure": {"cell": {"a": 3.938, "c": 19.319}, "sites": [["V", "3a", 0, 0, 0], ["Mn", "3b", 0, 0, 0.5], ["Fe", "6c", 0, 0, 0.1216], ["Fe", "6c", 0, 0, 0.3731], ["Si", "6c", 0, 0, 0.2476]], "relaxed_in": "r²SCAN", "starting_structure": "a calculated one from the Materials Project"}, "values": {"unscreened_plasma_energy_of_free_electrons_eV": 1.93, "least_unscreened_plasma_energy_over_polarisations_eV": 1.25, "polarisation_of_plasmon_and_onset": "across c", "lowest_plasmon_eV": 22.11, "interband_onset_eV": null, "reflectance_percent": {"450 nm": 61, "550 nm": 56, "633 nm": 56, "650 nm": 55}, "permittivity_at_633_nm": {"ε1": 23, "ε2": 30}, "interband_ε2": {"0.5 eV": 23, "0.75 eV": 15, "1 eV": 15, "1.25 eV": 20, "1.5 eV": 27, "2 eV": 31, "3 eV": 32, "5 eV": 11}, "colour_CIELAB": {"L*": 80, "a*": 1, "b*": -4, "C*": 4}, "sunlight_absorbed_by_an_opaque_piece_percent": 45, "daylight_through_a_10_nm_film_percent": 12, "width_of_hyperbolic_range_eV": 0.0, "absorption_of_a_small_sphere_in_water_um2_per_um3": {"400 to 700 nm": 6.3, "700 to 1350 nm": 2.2}, "mean_interband_ε2_from_800_to_2500_nm": 19}, "ground_state": {"method": "r²SCAN", "program": "dft", "energy_above_hull_meV_per_atom": 41, "magnetic_order": "ferrimagnetic"}, "notes_on_the_results": {"notes": ["The free electrons' plasma energy is 1.93 eV (2.2 across c and 1.2 along c). The plasmon is given for light polarised across c, where the crystal conducts best. That polarisation's ε₁ first rises through zero at 0.31 eV, but with an ε₂ of 41 that is too damped to count as a plasmon. The lowest zero that is sharp, or has little loss, is the plasmon at 22.11 eV.", "Up to 8 eV, the mean ε₂ of the transitions between bands has a local peak of 36 at 2.6 eV. For light polarised across c, the ε₂ of the transitions between bands is already over 1 at 0.3 eV, the lowest energy that is looked at, so no onset is given. A clear window, in which it stays under 1 just above the plasmon, is looked for only where the plasmon lies under 5 eV.", "At 633 nm, depending on the polarisation, it reflects 57% across c and 54% along c, a contrast of 3 points.", "The absorption of a small sphere of it in water has no strong, clear peak between 0.5 and 5 eV, but rises to 48 μm² per μm³ by 5 eV. The sphere's plasmon needs ε₁ near −3.5 and a small ε₂.", "From 2.91 eV to 3.04 eV, ε₁ is negative for one polarisation and positive for another, and that is the widest of several such stretches. But to count as hyperbolic it has to be larger in size than ε₂ in both, and no such range is 0.05 eV wide. Within that stretch it comes nearest at 2.96 eV, where ε is −2.2 + 34i across c and 2.0 + 30i along c."]}, "run_times": {"this_property": ["r²SCAN single point with independent-particle optics (8 atoms, 1,600 k-points, 60 empty bands, k·p interpolation between the k-points, spin-polarised): 7.3 min on 16 vCPUs (AMD EPYC)."]}}